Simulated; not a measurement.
{"formula": "KNiIO6", "space_group": "P312", "property": "phonon spectrum", "method": {"name": "harmonic phonons by finite displacements in r²SCAN", "program": "The DFT code for the forces and phonopy 4.13 for the dynamical matrices, with our own scripts for the force constants, their interpolation and the sums", "known_error": "In our tests of r²SCAN on insulators without moments, the highest optical frequency at Γ, without any longitudinal shift, was typically 1.3% from the measured one (91 crystals) and the entropy at 298 K 1.2% (62), with nine in ten within about 6 and 4%, but one soft polar mode was 30% too low. Those tests had phonopy's usual interpolation, and not this one, which hasn't been tested against measurement. It's least sure for the softest sound waves, which it can make too stiff or too soft, and so for the displacements, above all in layers, chains or molecules."}, "notes": ["The force constants are from frozen waves at 4 distinct wavevectors, on a superlattice that is at least 9 Å across.", "The LO–TO splitting is from Born charges and ε∞ found by perturbation theory with r²SCAN.", "The optical frequencies at Γ are without the shift of the longitudinal modes.", "On a superlattice under 10 Å across the displacements may be off by 5% or more, since it has few of the long waves on which they rest.", "The sums over the modes are given whether or not the crystal survives to each temperature, and leave out anharmonicity and thermal expansion.", "An instability between the calculated wavevectors could be missed, as could a weak one to a uniform strain.", "The Debye temperature is that of a Debye spectrum with the same mean frequency, and can lie far from the usual one, which rests on the sound waves.", "The values leave out spin–orbit coupling.", "The remaining notes are on the crystal's structure and ground state.", "The gap in r²SCAN is typically 20 to 30% too narrow, by our tests."], "structure": {"cell": {"a": 4.954, "c": 6.076}, "sites": [["K", "1a", 0, 0, 0], ["Ni", "1d", "1/3", "2/3", 0.5], ["I", "1f", "2/3", "1/3", 0.5], ["O", "6l", 0.0028, 0.3769, 0.6733]], "relaxed_in": "r²SCAN", "starting_structure": "a calculated one from the Materials Project"}, "values": {"has_imaginary_modes": false, "highest_frequency_cm-1": 721, "optical_frequencies_at_gamma_cm-1": [106, 106, 160, 232, 237, 237, 279, 334, 346, 346, 387, 387, 517, 517, 533, 533, 589, 600, 625, 625, 676, 688, 709, 709], "highest_longitudinal_frequency_at_gamma_cm-1": 721, "frequencies_at_zone_boundary_cm-1": {"A": [38, 38, 69, 100, 100, 191, 233, 236, 236, 278, 333, 347, 347, 387, 387, 518, 518, 533, 533, 590, 600, 627, 627, 689, 700, 709, 709], "L": [76, 83, 104, 135, 147, 150, 220, 245, 254, 288, 288, 305, 330, 390, 402, 512, 539, 553, 574, 575, 605, 640, 648, 661, 687, 711, 714], "M": [77, 92, 114, 116, 145, 158, 218, 246, 254, 288, 289, 306, 330, 389, 400, 511, 540, 553, 572, 579, 606, 644, 644, 656, 687, 710, 719]}, "dispersion_cm-1": {"(ζ, 0, 0)": {"ζ = 0": [0, 0, 0, 106, 113, 160, 232, 237, 242, 279, 334, 346, 361, 387, 391, 517, 533, 533, 589, 597, 600, 625, 631, 676, 688, 709, 721], "ζ = 1/4*": [45, 68, 104, 110, 138, 159, 199, 244, 247, 276, 315, 345, 347, 383, 393, 514, 536, 543, 581, 587, 606, 633, 638, 667, 688, 710, 720], "ζ = 1/2": [77, 92, 114, 116, 145, 158, 218, 246, 254, 288, 289, 306, 330, 389, 400, 511, 540, 553, 572, 579, 606, 644, 644, 656, 687, 710, 719]}, "(ζ, ζ, 0)": {"ζ = 0": [0, 0, 0, 106, 113, 160, 232, 237, 242, 279, 334, 346, 361, 387, 391, 517, 533, 533, 589, 597, 600, 625, 631, 676, 688, 709, 721], "ζ = 1/3*": [99, 101, 120, 139, 156, 161, 205, 216, 240, 276, 295, 321, 352, 382, 394, 511, 549, 553, 559, 580, 605, 641, 650, 653, 687, 713, 716], "ζ = 1/2": [77, 92, 114, 116, 145, 158, 218, 246, 254, 288, 289, 306, 330, 389, 400, 511, 540, 553, 572, 579, 606, 644, 644, 656, 687, 710, 719]}, "(0, 0, ζ)": {"ζ = 0": [0, 0, 0, 106, 106, 195, 233, 237, 237, 282, 334, 346, 346, 387, 387, 517, 517, 533, 533, 589, 600, 625, 625, 688, 700, 709, 709], "ζ = 1/4*": [26, 28, 48, 103, 104, 193, 233, 235, 237, 280, 333, 345, 348, 386, 387, 518, 518, 533, 533, 589, 600, 626, 626, 689, 700, 709, 709], "ζ = 1/2": [38, 38, 69, 100, 100, 191, 233, 236, 236, 278, 333, 347, 347, 387, 387, 518, 518, 533, 533, 590, 600, 627, 627, 689, 700, 709, 709]}}, "density_of_states": {"bin_width_cm-1": 40, "percent_of_modes": [0, 4, 9, 6, 4, 5, 8, 6, 6, 7, 0, 0, 4, 8, 7, 8, 7, 11, 0]}, "mean_frequency_cm-1": 401, "mean_frequency_by_element_cm-1": {"K": 125, "Ni": 363, "I": 263, "O": 476}, "debye_temperature_of_the_mean_frequency_K": 769, "widest_gap_cm-1": 109, "branch_groups": [{"branches": 13, "range_cm-1": [0, 363], "kinetic_energy_percent": {"O": 47, "K": 23, "I": 18, "Ni": 12}}, {"branches": 2, "range_cm-1": [380, 402], "kinetic_energy_percent": {"O": 61, "Ni": 26, "I": 12}}, {"branches": 6, "range_cm-1": [511, 606], "kinetic_energy_percent": {"O": 88, "Ni": 10}}, {"branches": 4, "range_cm-1": [625, 700], "kinetic_energy_percent": {"O": 88}}, {"branches": 2, "range_cm-1": [709, 721], "kinetic_energy_percent": {"O": 92}}], "zero_point_energy_meV_per_atom": 74.5, "vibrational_free_energy_meV_per_atom": {"50 K": 74, "100 K": 73, "200 K": 65, "298 K": 50, "600 K": -30, "1000 K": -191}, "vibrational_entropy_J_per_K_mol_atoms": {"50 K": 1.3, "100 K": 4.5, "200 K": 11.5, "298 K": 17.8, "600 K": 32.2, "1000 K": 44.2}, "isochoric_heat_capacity_J_per_K_mol_atoms": {"50 K": 2.8, "100 K": 6.8, "200 K": 13.6, "298 K": 17.9, "600 K": 22.7, "1000 K": 24.1}, "isochoric_specific_heat_at_298_K_J_per_g_K": 0.503, "mean_on_site_force_constant_N_per_m": {"K": 40, "Ni": 569, "I": 802, "O": 247}, "rms_displacement_along_one_axis_at_298_K_Å": {"K": 0.125, "Ni": 0.071, "I": 0.069, "O": 0.09}, "rms_displacement_along_one_axis_at_0_K_Å": {"K": 0.061, "Ni": 0.035, "I": 0.03, "O": 0.055}, "rms_displacement_by_axis_at_298_K_Å": {"K": {"c": 0.102, "perpendicular to c": 0.135}, "Ni": {"c": 0.087, "perpendicular to c": 0.062}, "I": {"c": 0.084, "perpendicular to c": 0.061}, "O": {"c": 0.1, "perpendicular to c": 0.085}}}, "ground_state": {"method": "r²SCAN", "program": "dft", "energy_above_hull_meV_per_atom": 0, "magnetic_order": "none"}, "notes_on_the_results": {"notes": ["For the interpolation, each force constant, apart from the dipoles' part, which is summed by Ewald's method, is shared among its pair's periodic images, with weights that fall as the seventh power of their distance, and the shares are then adjusted to meet Born and Huang's conditions of rotational invariance and zero stress. That leaves the modes at the superlattice's own wavevectors as they were calculated.", "The zone's boundary is listed only where a wave doubles the cell. The softest mode there has 45% of its kinetic energy on I, 34% on O and 21% on Ni, and moves the atoms mostly perpendicular to c.", "The dispersion's lines are in the reciprocal axes of the conventional cell, and run from Γ up to the wave that doubles the primitive cell. A point with * is interpolated, which is least sure for the lowest branches, and can make a real mode imaginary, or an imaginary one real. At ζ = 0 the longitudinal modes have their shift for that direction. On a superlattice under 10 Å across, a low mode with * can be off by half or more, as one was in our test of HfVGe."]}, "run_times": {"this_property": ["r²SCAN single point, 13 runs (9 atoms, 192 k-points): 23 to 41 s each on 4 vCPUs (AMD EPYC), summing to 6.6 min.", "r²SCAN single point, 34 runs (18 atoms, 96 k-points): 11 to 20 s each on 16 vCPUs (AMD EPYC), summing to 8.0 min.", "r²SCAN DFPT permittivity and Born charges with their ground state (9 atoms, 150 k-points, further k-points of its own for the field's response): 10 s on 16 vCPUs (AMD EPYC).", "phonopy, phonon spectrum and thermal properties from given force constants (9 atoms): 3 s on 4 vCPUs (AMD EPYC).", "phonopy, phonon spectrum and thermal properties from given force constants (9 atoms): 29 s on 1 vCPU (Intel Xeon).", "phonopy, phonon density of states from given force constants (9 atoms): 12 s on 1 vCPU (Intel Xeon).", "phonopy, phonon dispersion from given force constants (9 atoms): 1 s on 1 vCPU (Intel Xeon).", "Together these used 2.6 vCPU-hours."]}}